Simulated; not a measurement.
{"formula": "Ti5Ge2Sb2", "space_group": "Cmce", "property": "relaxed structure and formation energy", "method": {"name": "r²SCAN", "program": "dft", "known_error": "On compounds other than oxides and halides in our tests, it missed measured formation enthalpies by 0.06 eV per atom and volumes by 1.6% on average. Its competing phases and elements may have used any of our builds. Put on one zero, their energies agreed within 0.13 meV per atom in nine of ten, but about one magnetic run in fifty ended in another state."}, "notes": ["A learned potential took the relaxation's first steps, and DFT finished it. No distortion of lower symmetry was looked for, except any that an order of spins or orbitals brings, so the crystal may be unstable against one.", "The values with spin–orbit coupling rest on a further run, with no atom moved. All the others leave it out.", "The hull is built from a list of measured and predicted phases of these elements, in the same method. Most of those were relaxed by a learned potential and then loosely by DFT, which in a few left the potential's cell as it was.", "In our tests the cohesive energies of 22 transition metals missed by 0.4 eV per atom on average, and a compound carries its elements' errors in proportion.", "The states at the Fermi level are averaged over about 0.1 eV.", "A label such as Ti1 counts that element's sites, in the structure's order.", "The formation energy is relative to ω-Ti (lower in r²SCAN than its usual form), diamond Ge and rhombohedral Sb.", "Our list of phases has no other structure of this formula, so none was compared."], "values": {"formation_energy_eV_per_atom": -0.669, "energy_above_hull_meV_per_atom": 0, "cohesive_energy_eV_per_atom": 4.7, "band_gap_eV": 0.0, "states_at_fermi_level_per_eV_per_atom": 0.56, "unenhanced_sommerfeld_coefficient_mJ_per_K2_per_mol_of_atoms": 1.32, "density_g_per_cm3": 6.43, "volume_Å3_per_atom": 18.01, "magnetic_order": "none", "formation_energy_with_spin_orbit_eV_per_atom": -0.669, "band_gap_with_spin_orbit_eV": 0.0, "states_at_fermi_level_with_spin_orbit_per_eV_per_atom": 0.56, "dimensions_of_bonding": 3, "is_polar": false, "nearest_neighbours_Å": {"Ti–Ge": 2.61, "Ti–Sb": 2.78}, "neighbours": {"Ti1": "4 Ge at 2.70 Å, 2 Sb at 2.79 Å and 8 Ti (4 at 3.07 and 4 at 3.12 Å)", "Ti2": "3 Ge (1 at 2.61 and 2 at 2.66 Å), 3 Sb (1 at 2.78, 1 at 2.80 and 1 at 2.85 Å) and 4 Ti at 3.07 to 3.36 Å", "Ge": "8 Ti (2 at 2.61, 4 at 2.66 and 2 at 2.70 Å) and 1 Ge at 2.63 Å", "Sb": "7 Ti at 2.78 to 2.85 Å"}, "shortest_distances_of_other_pairs_Å": {"Sb–Sb": 3.64, "Ge–Sb": 3.88}, "lowest_mixture_of_other_formulas": [{"formula": "Ti5GeSb3", "space_group": "P6_3/mcm", "share_of_atoms": 0.667, "formation_energy_eV_per_atom": -0.631, "structure_is_by_analogy": true}, {"formula": "Ti5Ge4", "space_group": "Pnma", "share_of_atoms": 0.333, "formation_energy_eV_per_atom": -0.737, "structure_is_from": "the Materials Project"}], "energy_above_that_mixture_meV_per_atom": -3}, "structure": {"cell": {"a": 13.487, "b": 6.966, "c": 6.902}, "sites": [["Ti", "4a", 0, 0, 0], ["Ti", "16g", 0.1247, 0.1601, 0.3349], ["Ge", "8f", 0, 0.1348, 0.6329], ["Sb", "8d", 0.2069, 0, 0]], "relaxed_in": "r²SCAN", "before_relaxation": {"source": "a calculated one from the Alexandria database", "space_group": "Cmce", "cell": {"a": 13.554, "b": 6.987, "c": 6.918}, "sites": [["Ti", "4a", 0, 0, 0], ["Ti", "16g", 0.1249, 0.1609, 0.3342], ["Ge", "8f", 0, 0.135, 0.6332], ["Sb", "8d", 0.2074, 0, 0]]}}, "notes_on_the_results": {"notes": ["The relaxed crystal is itself among the listed phases, one from Alexandria.", "No lower state came from starting with parallel or opposed spins. The first, coarse run had moments, which died in the relaxation."]}, "run_times": {"relaxation_and_ground_state": ["The learned potential PET-MAD, first guess at the structure, which DFT may not use (18 atoms): 11 s on 4 vCPUs (AMD EPYC).", "r²SCAN single point, 11 runs (18 atoms): from 16 s (36 k-points, spin-polarised) to 60 s (96 k-points, spin-polarised, light settings) on 4 vCPUs, summing to 8.1 min.", "r²SCAN relaxation (18 atoms, 128 k-points, spin-polarised, 5 steps): 4 s on one H100 GPU.", "r²SCAN relaxation (18 atoms, 128 k-points, spin-polarised, 5 steps): 1.8 min on 4 vCPUs (Intel Xeon 6975P-C).", "r²SCAN single point with band energies (18 atoms, 128 k-points, bands at 127 k-points): 29 s on 16 vCPUs (AMD EPYC).", "r²SCAN single point with density of states (18 atoms, 90 k-points, 720-point k-mesh for the density of states): 36 s on 4 vCPUs (AMD EPYC).", "r²SCAN+SOC single point with density of states (18 atoms, 90 k-points, 720-point k-mesh for the density of states): 47 s on 16 vCPUs (Intel Xeon 6975P-C).", "Together these used 63 vCPU-minutes and 4 s of an H100."]}}